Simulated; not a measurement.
{"formula": "Cs2NaMnF6", "space_group": "C2/m", "property": "orbital make-up of the electronic states", "method": {"name": "r²SCAN+U (U = 1.7 eV on Mn), with Löwdin's projections of the states", "program": "our DFT code", "known_error": "In our tests on eleven compounds of Cr to Ni, VASP's U, which acts on other orbitals than our DFT code's, gave the d states 1 to 9 points more of the valence edge, in one made the lowest empty state another band's, and moved the d states' centre up by up to 0.4 eV and the anion's p down by up to 0.6 in the five where those were compared, while another choice of orbitals often changes a share by 10 to 60% of itself."}, "notes": ["Our DFT code projects the states on free atoms' orbitals, made orthogonal by Löwdin's method, and our own script averages over energy, so counts and shares are approximate.", "A shell's centre is the mean energy of the middle 80% of its filled states, over all its element's atoms, and its marks are the means around their 10% and 90% points. Its count includes its share of the bonds, so a formally empty shell has one too.", "What a shell has below the lowest energy that is counted, as in the 2s bands of N, O and F, is left out, so its count can be short.", "Energies are from the valence-band top, and states are counted down to −12 eV, or −17 for Cs 5p. A shell may have gaps between its marks, so its centre is a mean and needn't be a level. Weight in a distant band can pull a mark far out, and the centre too.", "The U lowers the filled states of the shell that it acts on and raises the empty ones, so these figures depend on its size.", "The shares of the highest filled and the lowest empty state are means over any states that are degenerate with them. Those within 0.3 eV can differ, since a flatter band nearby can outweigh that state.", "The rest of the states lies in shells that aren't named, such as most elements' outer s, or in no orbital, as between the atoms. Most metals' empty p shells aren't projected on, so their neighbours' counts and shares take in part of that weight.", "The empty d shell of Cs isn't projected on, so the other atoms' shares take in part of that weight.", "These states are calculated without spin–orbit coupling, which would split Cs 5p.", "The remaining notes are on the crystal's structure and ground state.", "In our tests on five chlorides and bromides, the gap in r²SCAN with a U was up to 1.5 eV too narrow. We have tested no fluoride, whose gap may be several eV too narrow.", "r²SCAN+U can choose the wrong magnetic order, or give one to a crystal that really has none.", "With a U, an order of the d orbitals can distort a crystal far more than it really does."], "caution": "The crystal's structure or ground state is in some doubt; see the notes after the results.", "structure": {"cell": {"a": 11.012, "b": 6.161, "c": 10.757, "beta": 109.4}, "sites": [["Cs", "4i", 0.1358, 0, 0.383], ["Cs", "4i", 0.2778, 0, 0.8484], ["Na", "4i", 0.4114, 0, 0.2107], ["Mn", "2a", 0, 0, 0], ["Mn", "2d", 0, 0.5, 0.5], ["F", "4i", 0.1986, 0, 0.112], ["F", "4i", 0.3894, 0, 0.6253], ["F", "8j", 0.032, 0.2166, 0.8921], ["F", "8j", 0.1021, 0.2878, 0.6116]], "relaxed_in": "r²SCAN+U (U = 1.7 eV on Mn)", "starting_structure": "a calculated one from the Materials Project"}, "values": {"filled_shells": {"Cs 5p": {"electrons_per_atom": 5.9, "centre_eV": -6.62, "lower_mark_eV": -7.0, "upper_mark_eV": -5.2}, "Mn 3d": {"electrons_per_atom": 4.8, "centre_eV": -3.85, "lower_mark_eV": -5.9, "upper_mark_eV": -1.0}, "F 2p": {"electrons_per_atom": 5.7, "centre_eV": -3.5, "lower_mark_eV": -5.4, "upper_mark_eV": -2.2}}, "shares_within_0.3_eV_of_the_valence_band_top_percent": {"Mn 3d": 49, "F 2p": 48, "the rest": 3}, "shares_within_0.3_eV_of_the_conduction_band_bottom_percent": {"Mn 3d": 65, "F 2p": 31, "the rest": 4}, "shares_of_the_highest_filled_state_percent": {"F 2p": 49, "Mn 3d": 49, "the rest": 3}, "shares_of_the_lowest_empty_state_percent": {"Mn 3d": 65, "F 2p": 30, "the rest": 5}, "other_spins_edge_below_the_valence_band_top_eV": 2.06, "other_spins_edge_above_the_conduction_band_bottom_eV": 2.09, "top_and_bottom_have_opposite_spins": false}, "ground_state": {"method": "r²SCAN+U", "program": "our DFT code", "energy_above_hull_meV_per_atom": 0, "magnetic_order": "ferromagnetic", "kind_of_order_is_decided_in_this_method": false}, "notes_on_the_results": {"notes": ["The highest energy at which Cs 5p holds most of the states is −6.21 eV, and the next band begins 0.15 eV above that.", "The remaining notes are on the crystal's structure and ground state.", "The crystal's relaxation began in space group R-3m with 20 atoms in the primitive cell, and didn't keep that symmetry.", "The magnetic order is undecided, since the lowest states are too close to rank with confidence.", "The electrons with a U may settle in several states, and this is the lowest that a search found in this cell."]}, "run_times": {"this_property": ["Our DFT code, r²SCAN+U single point with density of states (20 atoms, 75 k-points, 726-point k-mesh for the density of states, spin-polarised): 99 s on 16 vCPUs (AMD EPYC)."]}}